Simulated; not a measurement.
{"property": "adsorption energy", "adsorbate": "CoCp(CO)2", "adsorbate_name": "dicarbonyl(cyclopentadienyl)cobalt", "adsorbate_formula": "C7H5CoO2", "surface": "bare α-Al₂O₃(0001)", "series": ["Adsorption of compounds of Co on bare α-Al₂O₃(0001), changing the ligands", "Adsorption of CoCp(CO)2 on bare oxides, changing the oxide", "Adsorption of CoCp(CO)2 on α-Al₂O₃(0001), changing how the surface is ended"], "definition": "The energy of the slab with one adsorbate, less those of the relaxed clean slab and the free adsorbate, so that a negative one means binding. It has no zero-point, thermal or spin–orbit term.", "method": "Plane-wave PAW DFT, with a dipole correction and Gaussian smearing of 0.01 eV, extrapolated to none. r²SCAN+rVV10 relaxed the slabs at a cutoff of 570 eV with the Γ point. rev-vdW-DF2, RPBE-D3, HSE06-D3 and ωB97M-V are self-consistent single points on those structures, at 510 eV (570 for ωB97M-V). D3 is the dftd3 library's, with zero damping for RPBE and Becke–Johnson damping for HSE06. The free adsorbate is in a box, at Γ, relaxed from a conformer that the learned potential OrbMol chose. The DFT code's cutoffs are the middle of a smooth edge, and its single points have its search for lower electronic states. The slab's runs have no spin, and that with the adsorbate was tested for a magnetic state.", "slab": "The slab was cut from the bulk crystal, with 4 Al–O₃–Al layers, of which the lowest is held. Its back is bare and relaxed. Its cell has 56 Al and 84 O, and one adsorbate on one side, which is 0.73 per nm².", "search": "The learned potential PET-MAD with D3 and another learned potential proposed poses from 240 starts and 48 further moves. DFT took a few steps in 14 trials, and went on to relax 4. The search was for the whole molecule, and didn't look for its reactions, whose products may lie much lower. A further search with PET-MAD, from 80 more starts, let the molecule's ligands slip on its metal, and DFT's trials include its best whole poses. Starts were put in contact, so a barrier may lie between the gas and a structure here.", "known_errors": "Against 25 measured energies of small molecules on bare MgO, TiO₂ and ZnO, r²SCAN+rVV10 passed our check. It missed them by 0.12 eV on average (20% of their mean), always binding too strongly, and changes between like cases by 0.08 eV (23%). The other methods' errors in the energies were 9% in rev-vdW-DF2, 17% in RPBE-D3, 24% in HSE06-D3 and 19% in ωB97M-V. None of those adsorbates had Co, so this case counts as unchecked. In 76 adsorptions of molecules on silicon and, less often, its oxide and nitride, mostly weak ones, the mean differences from our values corrected to CCSD(T) were 8% (0.05 eV) for r²SCAN+rVV10, 10% for rev-vdW-DF2, 12% for ωB97M-V, 15% for RPBE-D3 and 17% for HSE06-D3. In 70 random cases, two searches that were at least as thorough as this one differed by over 0.05 eV in five (by up to 1.2 eV, or about 50%), and in a sixth only one of them found a minimum with the molecule whole. So a lower structure is missed in a few per cent or more. In 25 cases, 1.3 to 2 times the area moved the energy by 0.02 eV on average (1%), and 0.19 at most. In 27 cases on nine crystalline faces, a slab half as thick again moved it by 0.01 eV on average (1%) and 0.08 at most, but on rutile TiO₂(110) the thickness moved it by up to 0.3 eV (12%).", "adsorption_energy_eV": {"r²SCAN+rVV10": -1.69, "rev-vdW-DF2": -1.38, "RPBE-D3": -1.31, "HSE06-D3": -1.68, "ωB97M-V": -1.46}, "agreement": "The 5 functionals agree on the sign. They span 0.38 eV, or 22% of r²SCAN+rVV10's value.", "log10_of_the_desorption_rate_per_s": {"about": "Only an estimate, which takes the binding energy for the barrier. Its prefactor of 1e16 per second is assumed, and could be off by two or three powers of ten. Each 0.1 eV of error in the energy is about another, and r²SCAN+rVV10 mostly binds too strongly, so the true rate is probably higher, and may lie outside the range. A reaction may come first.", "150 °C": {"r²SCAN+rVV10": -4, "range_over_the_functionals": [-4, 0]}, "300 °C": {"r²SCAN+rVV10": 1, "range_over_the_functionals": [1, 4]}}, "in_r²SCAN+rVV10": {"geometry": {"about": "A bond here is a distance within 0.4 Å of the sum of two covalent radii, or 0.3 Å with H.", "binding": "2 of its O are each bonded to 1 Al of the surface.", "bonds_to_the_surface": {"adsorbate O (which had bonds to 1 C) to surface Al (which had bonds to 3 O)": {"ang": [2.0, 2.01], "bond_index_ICOBI": [0.3, 0.3]}}, "height_of_its_lowest_O_over_the_outermost_Al_and_O_ang": 2.35, "its_most_changed_bonds_free_and_adsorbed_ang": {"Co–C": [[2.091, 2.054], [2.092, 2.056], [2.052, 2.083], [2.063, 2.093]], "C–C": [[1.405, 1.442], [1.441, 1.405], [1.415, 1.442], [1.437, 1.421]], "C–O": [[1.15, 1.175], [1.15, 1.174]]}, "largest_move_in_the_slab_but_for_H_ang": {"Al": 0.62}, "shortest_distance_to_its_periodic_images_ang": 7.46}, "parts_of_the_energy_eV": {"straining_the_slab": 0.6, "straining_the_adsorbate": 0.12, "joining_the_two_in_those_shapes": -2.41}, "rVV10's_term_within_the_whole_eV": -0.49, "bader_charges_e": {"net_on_the_adsorbate's_atoms": -0.02, "at_its_closest_bonds_before_and_after": {"adsorbate O (which had bonds to 1 C)": [-1.19, -1.31], "surface Al (which had bonds to 3 O)": [2.55, 2.58]}}, "dipole_of_the_free_adsorbate_debye": 3.1, "shift_of_the_vacuum_level_on_adsorption_eV": -0.9, "other_relaxed_structures": [{"binding": "1 of its C is bonded to 1 O of the surface; 2 of its O are each bonded to 1 Al of the surface; its Co is bonded to 1 Al of the surface.", "closest_bonds": ["adsorbate C (which had bonds to 1 Co and 1 O) to surface O (which had bonds to 3 Al), 1.37 Å", "adsorbate O (which had bonds to 1 C) to surface Al (which had bonds to 3 O), 1.85 Å"], "energy_from_the_same_zero_eV": -1.68}], "structure": {"about": "In Å, from the slab's nearest atom, with z along the outward normal.", "cell_ang": [[12.576, 0.0, 0.0], [-6.288, 10.891, 0.0], [0.0, 0.0, 28.0]], "adsorbate": ["Co -0.55 -2.90 2.95", "C -0.43 -4.76 3.82", "C 0.22 -4.80 2.54", "C 1.27 -3.86 2.56", "C 1.26 -3.23 3.86", "C 0.23 -3.81 4.65", "H -1.29 -5.35 4.10", "H -0.09 -5.38 1.68", "H 1.90 -3.59 1.73", "H 1.93 -2.44 4.17", "H -0.02 -3.56 5.67", "C -2.15 -2.95 2.41", "O -3.24 -2.99 1.97", "C -0.30 -1.32 2.43", "O -0.10 -0.25 1.98"], "nearest_atoms_of_the_slab": ["Al 0.00 0.00 0.00", "Al -3.58 -3.11 -0.01", "O -0.39 -5.73 -0.44", "O 0.62 -3.03 -0.45", "O 3.20 -2.63 -0.39", "O -2.04 -3.70 -0.45", "O -1.28 -1.06 -0.42", "O 2.46 -5.27 -0.44", "Al 0.90 -4.67 -0.89", "O -3.85 -1.48 -0.43", "O 1.55 -0.58 -0.40", "O -0.26 1.63 -0.41", "O -4.86 -4.17 -0.40", "Al 3.61 -4.16 -1.23", "Al 0.00 -7.28 -1.24", "O 1.53 -7.70 -0.40", "Al 1.77 -2.05 -1.52", "O -2.97 -6.13 -0.38", "Al -1.81 -5.19 -1.53", "O -1.12 -8.39 -0.39", "O -2.90 0.95 -0.40", "Al 4.50 -1.56 -0.34"]}}, "orbital_levels_from_the_vacuum_eV": {"about": "A thin slab's edges differ from a thick crystal's, and may be those of either face. An empty level within 1.2 eV of the vacuum is left out.", "r²SCAN+rVV10": {"clean_slab_over_the_whole_zone": {"highest_filled": -6.63, "lowest_empty": -1.29}, "free_adsorbate": {"highest_filled": -5.24, "lowest_empty": -2.22}, "with_the_adsorbate_on_the_mesh": {"highest_filled": -5.56, "lowest_empty": -2.62, "shares_of_those_on_the_adsorbate": [0.54, 0.99]}}, "HSE06": {"clean_slab_over_the_whole_zone": {"highest_filled": -7.37}, "free_adsorbate": {"highest_filled": -5.78, "lowest_empty": -1.35}, "with_the_adsorbate_on_the_mesh": {"highest_filled": -6.07, "lowest_empty": -1.88, "shares_of_those_on_the_adsorbate": [0.89, 0.98]}}}, "runs_below": "They are those on the slab with its adsorbate, and any that ran out of memory. The references' had like inputs, and are left out with their warnings. The first steps were stopped after six on purpose, which the DFT code can call a failure.", "run_times": ["relaxations with a learned potential, and not DFT (155 atoms): 39 s on one shared H100.", "search for poses with the learned potential PET-MAD-S 1.6.0 and D3, 2 runs (155 atoms): 1,829 to 2,589 s each on 16 vCPUs (AMD EPYC).", "r²SCAN+rVV10 first steps from several poses in the DFT code, 4 runs (155 atoms): 210 to 663 s each on 8 vCPUs (AMD EPYC, Intel Xeon).", "r²SCAN+rVV10 relaxation, 4 runs (155 atoms): 202 to 461 s each on 8 vCPUs (AMD EPYC).", "r²SCAN+rVV10 single point, 3 runs (155 atoms): 323 to 736 s each on 8 vCPUs (AMD EPYC, Intel Xeon).", "rev-vdW-DF2 and RPBE single points (155 atoms): 64 s on 8 vCPUs (AMD EPYC).", "HSE06 single point (155 atoms): 13 s on one H200.", "ωB97M-V single point (155 atoms): 31 s on one H200."]}